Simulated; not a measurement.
{"formula": "BaBPO5", "space_group": "P3_121", "property": "surface energy and band edges", "of": {"face": "(1 1 -2 0)", "terminations": ["2 O, with 2 O at 0.90 Å, Ba2P2 at 1.15 Å, 2 O at 1.53 Å, B at 1.88 Å, O at 2.26 Å, 2 O at 2.39 Å and 2 O at 2.69 Å beneath it as cut", "2 O, with BaP at 0.76 Å, 2 O at 1.76 Å and 2 B at 3.23 Å beneath it as cut"]}, "method": {"name": "r²SCAN on a slab, with HSE06 for the band edges that are marked so", "program": "dft", "known_error": "In our tests on ten faces, ionisation energies were on average 0.4 eV off in HSE06 and 0.8 in r²SCAN, and up to 1.1 and 1.7 too low (MgO), and seven faces' affinities 0.3 and 0.4 eV off on average, and up to 0.9 and 1.2; the surface energy is untested."}, "notes": ["The band edges are the crystal's own, and leave out the face's states in the gap, which either side may hold.", "The cut isn't flat, but goes round some atoms.", "The cut breaks 18.5 Ba–O (2.68 to 2.92 Å) bonds per nm², for the two new faces together.", "The slab's two sides differ, so its energy and stress are their means, and any pair of numbers is in the order of the terminations.", "The slab is bare and stoichiometric. A learned potential (PET-OMat) chose its cut and starting positions, from which r²SCAN relaxed it, with its middle held. A reconstruction may have been missed.", "The remaining notes are on the crystal's structure and ground state.", "The gap in r²SCAN is typically 20 to 30% too narrow, by our tests."], "caution": "Some of these results are doubtful; see the notes after them.", "values": {"mean_surface_energy_J_per_m2": 0.65, "ionisation_energy_eV": [7.15, 7.01], "electron_affinity_eV": [0.75, 0.61], "ionisation_energy_hse06_eV": [8.0, 7.86], "electron_affinity_hse06_eV": [0.47, 0.33], "filled_surface_states_above_valence_top_eV": 0.49, "empty_surface_states_below_conduction_bottom_eV": 0.77, "mean_tensile_surface_stress_averaged_over_directions_N_per_m": 1.0, "outer_atoms_move_out_from_slab_middle_A": [{"O": -0.11}, {"O": -0.06}]}, "structure": {"cell": {"a": 7.136, "c": 6.996}, "sites": [["Ba", "3a", 0.3939, 0, "1/3"], ["B", "3a", 0.9068, 0, "1/3"], ["P", "3b", 0.389, 0, "5/6"], ["O", "3b", 0.9596, 0, "5/6"], ["O", "6c", 0.1391, 0.3216, 0.0368], ["O", "6c", 0.1432, 0.5702, 0.2994]], "relaxed_in": "r²SCAN", "starting_structure": "a calculated one from the Materials Project", "slab": {"atoms": 120, "thickness_A": 17.8, "surface_cell": {"a": 7.0, "b": 12.36, "gamma": 90.0}}}, "ground_state": {"method": "r²SCAN", "program": "dft", "energy_above_hull_meV_per_atom": 0, "magnetic_order": "none"}, "notes_on_the_results": {"notes": ["The lowest of the face's empty states lies only 1.38 eV under the lower of the two vacuum levels. If it's on that side, it may reach well outside the face.", "The gap is wider than any in our tests, so the band edges may be off by more than in those.", "Another cut of this face, which the learned potential puts about as low or lower, wasn't calculated to the end or failed a check."]}, "run_times": {"this_property": ["The learned potential PET-OMat, first guess at the structure, which DFT may not use (24 atoms): 14 s on 4 vCPUs (AMD EPYC).", "The learned potential PET-OMat, screening and relaxations of candidate slabs, 3 runs (at most 128 atoms): from 1.8 min (1 face) to 8.6 min (12 faces) on 16 vCPUs (Intel Xeon), summing to 13 min.", "r²SCAN relaxation in a fixed cell, 6 runs (cell with vacuum): from 34 s (48 atoms, 9 k-points, 8 steps) to 2.6 min (192 atoms, 3 k-points, 7 steps) on 16 vCPUs (AMD EPYC), summing to 7.0 min.", "r²SCAN single point, 13 runs: from 15 s (72 atoms, 2 k-points, cell with vacuum) to 3.8 min (120 atoms, 40 k-points, cell with vacuum) on 16 vCPUs (AMD EPYC), summing to 17 min.", "r²SCAN single point, 4 runs: from 16 s (24 atoms, 36 k-points) to 43 s (24 atoms, 66 k-points) on 4 vCPUs (AMD EPYC), summing to 2.0 min.", "r²SCAN single point with band energies, 3 runs (cell with vacuum): from 45 s (72 atoms, 9 k-points, bands at 16 k-points) to 7.2 min (192 atoms, 6 k-points, bands at 11 k-points) on 16 vCPUs (AMD EPYC), summing to 9.7 min.", "r²SCAN single point with band energies, 2 runs (24 atoms, bands at 1 k-point): 11 s (18 k-points) and 13 s (3×3×3 k-mesh) on 4 vCPUs (AMD EPYC).", "HSE06 single point (24 atoms, 18 k-points): 13 s on 16 vCPUs (AMD EPYC).", "HSE06 single point, 3 runs (cell with vacuum): from 45 s (72 atoms, 2 k-points) to 2.3 min (120 atoms, 2 k-points) on 16 vCPUs (AMD EPYC), summing to 3.9 min.", "Together these used 14 vCPU-hours.", "These runs were for 4 cuts of its faces together."]}}